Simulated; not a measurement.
{"formula": "Ti4Ta2C5", "space_group": "C2/m", "property": "surface energy and work function", "of": {"face": "(0 0 1)", "termination": "half a plane of C, with Ti2Ta at 1.29 Å beneath it as cut"}, "method": {"name": "r²SCAN on a slab", "program": "dft", "known_error": "In our r²SCAN tests, work functions were 0.2 eV too low on average and up to 0.7 (37 faces of 16 crystals), and five elements' mean surface energies within 21% of measurement; compounds' are untested."}, "notes": ["The surface stress is rough: in our test on one face of a metal, it went from 0.8 to 1.9 N/m with the mesh and the thickness.", "The cut leaves half of one plane on each side, and a face that ends in a whole plane can have very different values.", "The cut breaks 16.0 Ti–C (2.14 to 2.16 Å), 16.0 Ti–Ta (3.23 Å), 16.0 Ti–Ti (2.99 to 3.17 Å), 8.0 Ta–C (2.21 Å) and 4.0 Ta–Ta (3.10 Å) bonds per nm², for the two new faces together.", "The slab is bare and stoichiometric. A learned potential (PET-OMat) chose its cut and starting positions, from which r²SCAN relaxed it. A reconstruction may have been missed, and no other thickness was tried.", "The values leave out spin–orbit coupling."], "values": {"surface_energy_J_per_m2": 3.46, "work_function_eV": 5.06, "tensile_surface_stress_averaged_over_directions_N_per_m": 1.1, "outer_atoms_move_out_from_slab_middle_A": {"C": -0.19}}, "structure": {"cell": {"a": 5.374, "b": 9.313, "c": 5.345, "beta": 109.67}, "sites": [["Ti", "8j", 0.239, 0.1778, 0.247], ["Ta", "4i", 0.236, 0, 0.7651], ["C", "2a", 0, 0, 0], ["C", "4g", 0, 0.3323, 0], ["C", "4h", 0, 0.1684, 0.5]], "relaxed_in": "r²SCAN", "starting_structure": "a calculated one, made by putting other elements into a structure from the Materials Project or the Crystallography Open Database and relaxing it with the learned potential PET-OMat", "slab": {"atoms": 33, "thickness_A": 15.1, "surface_cell": {"a": 5.37, "b": 5.38, "gamma": 60.0}}}, "ground_state": {"method": "r²SCAN", "program": "dft", "energy_above_hull_meV_per_atom": 0, "magnetic_order": "none"}, "run_times": {"this_property": ["The learned potential PET-OMat, first guess at the structure, which DFT may not use (11 atoms): 7 s on 4 vCPUs (Intel Xeon).", "The learned potential PET-OMat, screening and relaxations of candidate slabs, 3 runs (at most 112 atoms): from 42 s (1 face) to 3.1 min (17 faces) on 16 vCPUs, summing to 5.1 min.", "r²SCAN relaxation in a fixed cell, 2 runs (55 atoms, cell with vacuum, 6 steps): 4 s (24 k-points) and 5 s (30 k-points) on one H100 GPU.", "r²SCAN single point, 4 runs: from 3 s (11 atoms, 1,620 k-points) to 4 s (55 atoms, 56 k-points, cell with vacuum) on one H100 GPU, summing to 15 s.", "r²SCAN relaxation in a fixed cell (33 atoms, 49 k-points, cell with vacuum, 5 steps): 42 s on 16 vCPUs (AMD EPYC).", "r²SCAN single point, 2 runs: 19 s (11 atoms, 1,573 k-points) and 55 s (33 atoms, 121 k-points, cell with vacuum) on 16 vCPUs (AMD EPYC).", "Together these used 1.9 vCPU-hours and 24 s of an H100.", "These runs were for 3 cuts of its faces together."]}}